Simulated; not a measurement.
{"formula": "ZnAs2", "space_group": "I4_122", "property": "electric field gradients and quadrupole couplings", "method": {"name": "r²SCAN", "program": "dft", "known_error": "In our tests on 74 crystals, 83 quadrupole couplings of various elements lay typically 10% from the measured ones, and within 25% four times in five, though small ones can be far off."}, "notes": ["The gradients are for atoms at rest. Vzz is the tensor's principal value of largest size. A coupling is the size of eQVzz/h, for the isotope's tabulated quadrupole moment Q (Stone, IAEA, INDC(NDS)-0833, 2021)."], "caution": "Some of these results are doubtful; see the notes after them.", "structure": {"cell": {"a": 7.655, "c": 4.396}, "sites": [["Zn", "4a", 0, 0, 0], ["As", "8f", 0.4504, 0.25, 0.125]], "relaxed_in": "r²SCAN", "starting_structure": "a calculated one from the Alexandria database"}, "values": {"sites": {"Zn": {"Vzz_1e21_V_per_m2": 2.62, "asymmetry": 0.45, "isotope": "67Zn", "quadrupole_coupling_size_MHz": 7.72, "highest_NQR_line_MHz": 2.23}, "As": {"Vzz_1e21_V_per_m2": -15.0, "asymmetry": 0.9, "Vzz_axis": "at 89° to its shortest bond (to As)", "isotope": "75As", "quadrupole_coupling_size_MHz": 112, "highest_NQR_line_MHz": 63.4}}}, "ground_state": {"method": "r²SCAN", "program": "dft", "energy_above_hull_meV_per_atom": 82, "magnetic_order": "none"}, "notes_on_the_results": {"notes": ["By Löwdin's projections, As's p orbital along the axis of Vzz holds 1.55 electrons, and the two across it 1.09 each on average. These counts move charge from anions to cations, so they compare only between sites with like neighbours, and to about 0.03 electron. In our tests such counts followed large changes of a gradient, but not always those of about 10%.", "Where the asymmetry is near 1, Vzz's sign and axis say little.", "The remaining notes are on the crystal's structure and ground state.", "The crystal lies 82 meV per atom above another structure of this formula, a measured one (COD 2106677) in space group P2_1/c.", "At its size, the gap in r²SCAN is typically 20 to 40% too narrow, by our tests, and can be under half the real one."]}, "run_times": {"this_property": ["r²SCAN single point with electric field gradients (6 atoms, 320 k-points): 8 s on 4 vCPUs (AMD EPYC).", "r²SCAN single point (6 atoms, 320 k-points): 10 s on 4 vCPUs (AMD EPYC).", "Together these used 72 vCPU-seconds."]}}